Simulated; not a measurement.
{"formula": "TcSbO2F8", "space_group": "P2_1/c", "property": "surface energy and band edges", "of": {"face": "(0 0 1)", "termination": "half a plane of F, with half a plane of F at 0.27 Å, O at 0.65 Å, F at 1.24 Å and TcF2 at 1.50 Å beneath it as cut"}, "method": {"name": "r²SCAN+rVV10 on a slab, with HSE06 for the band edges that are marked so", "program": "dft", "known_error": "In our tests on ten faces, ionisation energies were on average 0.4 eV off in HSE06 and 0.8 in r²SCAN, and up to 1.1 and 1.7 too low (MgO), and seven faces' affinities 0.3 and 0.4 eV off on average, and up to 0.9 and 1.2; the surface energy is untested."}, "notes": ["Layers, chains or molecules can stay where the learned potential left them, with forces under the limit, so the outer atoms' moves are unsure.", "The cut isn't flat, but goes round some atoms.", "The cut breaks no bond between nearest neighbours.", "The slab is bare and stoichiometric. A learned potential (PET-OMat) chose its cut and starting positions, from which r²SCAN+rVV10 relaxed it, with its middle held. A reconstruction may have been missed.", "The values leave out spin–orbit coupling.", "The remaining notes are on the crystal's structure and ground state.", "The gap of a halide in r²SCAN+rVV10 is typically 25 to 35% too narrow, by our tests."], "structure": {"cell": {"a": 7.082, "b": 10.261, "c": 11.381, "beta": 126.04}, "sites": [["Tc", "4e", 0.0022, 0.1725, 0.155], ["Sb", "4e", 0.402, 0.0177, 0.6824], ["O", "4e", 0.053, 0.5259, 0.3144], ["O", "4e", 0.2548, 0.7437, 0.4439], ["F", "4e", 0.0435, 0.1348, 0.0151], ["F", "4e", 0.1296, 0.2507, 0.3292], ["F", "4e", 0.1756, 0.1497, 0.6462], ["F", "4e", 0.1885, 0.6126, 0.1451], ["F", "4e", 0.2825, 0.0186, 0.4859], ["F", "4e", 0.3783, 0.1189, 0.2828], ["F", "4e", 0.3807, 0.6461, 0.7781], ["F", "4e", 0.4765, 0.5148, 0.6203]], "relaxed_in": "r²SCAN+rVV10", "starting_structure": "a measured one from the Crystallography Open Database", "slab": {"atoms": 144, "thickness_A": 27.6, "surface_cell": {"a": 7.08, "b": 10.26, "gamma": 90.0}}}, "values": {"surface_energy_J_per_m2": 0.14, "ionisation_energy_eV": 10.42, "electron_affinity_eV": 6.69, "ionisation_energy_hse06_eV": 11.41, "electron_affinity_hse06_eV": 6.39, "gap_at_face_eV": 3.72, "tensile_surface_stress_averaged_over_directions_N_per_m": 0.1, "outer_atoms_move_out_from_slab_middle_A": {"F": -0.04}}, "ground_state": {"method": "r²SCAN+rVV10", "program": "dft", "energy_above_hull_meV_per_atom": 0, "magnetic_order": "none"}, "notes_on_the_results": {"notes": ["The remaining notes are on the crystal's structure and ground state.", "Its volume ends 7% smaller than in the measured structure from which it began. The calculation leaves out thermal and zero-point expansion."]}, "run_times": {"this_property": ["The learned potential PET-OMat, first guess at the structure, which DFT may not use (48 atoms): 15 s on 4 vCPUs (AMD EPYC).", "The learned potential PET-OMat, screening and relaxations of candidate slabs, 4 runs: from 3.7 min (at most 128 atoms, 1 face) to 24 min (at most 200 atoms, 8 faces) on 16 vCPUs, summing to 41 min.", "r²SCAN+rVV10 relaxation in a fixed cell, 10 runs (cell with vacuum): from 81 s (96 atoms, 6 k-points, 7 steps) to 3.6 min (144 atoms, 6 k-points, 8 steps) on 16 vCPUs (Intel Xeon), summing to 24 min.", "r²SCAN+rVV10 single point, 18 runs: from 11 s (48 atoms, 18 k-points) to 2.5 min (144 atoms, 9 k-points, cell with vacuum) on 16 vCPUs, summing to 16 min.", "r²SCAN+rVV10 single point with band energies, 7 runs: from 14 s (48 atoms, 12 k-points, bands at 1 k-point) to 5.5 min (144 atoms, 9 k-points, bands at 17 k-points, cell with vacuum) on 16 vCPUs (Intel Xeon), summing to 21 min.", "HSE06 single point with band energies (48 atoms, 12 k-points, bands at 1 k-point): 42 s on 32 vCPUs (Intel Xeon).", "HSE06 single point, 5 runs (96 atoms, 4 k-points, cell with vacuum): 1.8 to 3.7 min each on 16 vCPUs, summing to 12 min.", "Together these used 31 vCPU-hours.", "These runs were for 5 cuts of its faces together."]}}